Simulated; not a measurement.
{"formula": "RbReH2Cl8", "space_group": "P-1", "property": "electric field gradients and quadrupole couplings", "method": {"name": "r²SCAN+rVV10", "program": "dft", "known_error": "In our tests on 74 crystals, none a known magnet or with a U, 83 quadrupole couplings lay typically 10% from the measured ones, but small ones can be far off, and in four salts with nearly degenerate d orbitals Fe's Mössbauer splittings were mostly 1.6 to 3 times too large."}, "notes": ["The gradients are for atoms at rest. Vzz is the tensor's principal value of largest size. A coupling is the size of eQVzz/h, for the isotope's tabulated quadrupole moment Q (Stone, IAEA, INDC(NDS)-0833, 2021). A site's number counts its element's sites in the structure's order. The gradients are calculated with harder PAW data than usual, which can change the gradients at elements other than Re by about a tenth.", "Spin–orbit coupling is left out, which can move the gradients at and beside Re. In our tests it moved some heavy elements' by next to nothing, and Bi's in Bi₂Se₃ by over half.", "The gradients are those of the magnetic state, whose order, uneven filling of the orbitals or slight distortion can give a site a gradient or an asymmetry that the structure's symmetry forbids. Where it makes a site's atoms differ, the largest is given. An NQR line leaves out the hyperfine field of that order, which would split it.", "Our tests had no ²H.", "The remaining notes are on the crystal's structure and ground state.", "Without a U, the gap in r²SCAN+rVV10 of a compound with moments on an open d shell can be several times too narrow.", "The magnetic orders were compared without spin–orbit coupling, which is strong on Re, and can change which is lowest.", "r²SCAN+rVV10 can choose the wrong magnetic order, or give one to a crystal that really has none."], "caution": "Some of these results are doubtful; see the notes after them.", "structure": {"cell": {"a": 6.012, "b": 6.017, "c": 8.885, "alpha": 76.97, "beta": 77.71, "gamma": 78}, "sites": [["Rb", "1a", 0, 0, 0], ["Re", "1b", 0, 0, 0.5], ["H", "2i", 0.4733, 0.7069, 0.2711], ["Cl", "2i", 0.0812, 0.2547, 0.6309], ["Cl", "2i", 0.1662, 0.2126, 0.2629], ["Cl", "2i", 0.3538, 0.7709, 0.5243], ["Cl", "2i", 0.5319, 0.6897, 0.1238]], "relaxed_in": "r²SCAN+rVV10", "starting_structure": "a calculated one from the Alexandria database"}, "values": {"sites": {"Rb": {"Vzz_1e21_V_per_m2": 4.22, "asymmetry": 0.85, "isotope": "87Rb", "quadrupole_coupling_size_MHz": 13.6, "highest_NQR_line_MHz": 7.59}, "Re": {"Vzz_1e21_V_per_m2": -17.6, "asymmetry": 0.07, "Vzz_axis": "at 73° to its shortest bond (to Cl)", "isotope": "187Re", "quadrupole_coupling_size_MHz": 826, "highest_NQR_line_MHz": 248}, "H": {"Vzz_1e21_V_per_m2": 2.17, "asymmetry": 0.01, "isotope": "2H", "quadrupole_coupling_size_MHz": 0.15, "highest_NQR_line_MHz": 0.113}, "Cl1": {"Vzz_1e21_V_per_m2": 13.0, "asymmetry": 0.48, "isotope": "35Cl", "quadrupole_coupling_size_MHz": 25.6, "highest_NQR_line_MHz": 13.3}, "Cl2": {"Vzz_1e21_V_per_m2": 15.8, "asymmetry": 0.02, "isotope": "35Cl", "quadrupole_coupling_size_MHz": 31.1, "highest_NQR_line_MHz": 15.6}, "Cl3": {"Vzz_1e21_V_per_m2": 12.6, "asymmetry": 0.4, "isotope": "35Cl", "quadrupole_coupling_size_MHz": 24.9, "highest_NQR_line_MHz": 12.8}, "Cl4": {"Vzz_1e21_V_per_m2": 28.8, "asymmetry": 0.07, "isotope": "35Cl", "quadrupole_coupling_size_MHz": 56.8, "highest_NQR_line_MHz": 28.4}}}, "ground_state": {"method": "r²SCAN+rVV10", "program": "dft", "energy_above_hull_meV_per_atom": 30, "magnetic_order": "ferromagnetic", "kind_of_order_is_decided_in_this_method": false}, "notes_on_the_results": {"notes": ["By Löwdin's projections, Re's d orbitals hold 5.21 electrons, and dxy + dx²−y² − (dxz + dyz)/2 − dz² is −0.33, with z along the axis of Vzz. These counts move charge from anions to cations, so they compare only between sites with like neighbours, and to about 0.03 electron. A positive imbalance makes Vzz more positive, but uneven p orbitals, which aren't counted, often outweigh it.", "Where the asymmetry is near 1, Vzz's sign and axis say little.", "The remaining notes are on the crystal's structure and ground state.", "The magnetic order is undecided, since the lowest states are too close to rank with confidence."]}, "run_times": {"this_property": ["r²SCAN+rVV10 single point with electric field gradients (12 atoms, 144 k-points, spin-polarised, 800 eV cutoff): 51 s on 16 vCPUs (AMD EPYC).", "r²SCAN+rVV10 single point (12 atoms, 144 k-points, spin-polarised): 46 s on 16 vCPUs (Intel Xeon).", "Together these used 26 vCPU-minutes."]}}